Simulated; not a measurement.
{"material": "amorphous LaAlO₃", "defect": "Te in place of Al", "method": "These results are calculated by density functional theory, in the hybrid HSE06 unless a key names another functional. The film is modelled by 6 periodic cells, with no surface, which were chosen from 8 for a low energy and a wide gap. First the learned potential PET-MAD-S 1.6 quenched them from the melt at about 60 K/ps, with springs to keep hot anions from pairing. r²SCAN then aged each by keeping whichever of over 100 local disturbances lowered it, and r²SCAN+rVV10 relaxed it to zero stress. Plain r²SCAN then relaxed its atoms once more. Each site is a random Al atom of a cell. The film only relaxes about the defect, and isn't melted or annealed with it, so an impurity that was there during growth may be bonded otherwise. Our plane-wave PAW DFT code relaxed each charge at fixed volume and spin, first in r²SCAN (500 eV) from distorted starts and from the neighbouring charges' structures, and then in HSE06 (450 eV) from the best of those, at the k-point (¼, ¼, ¼), with Γ too for the band edges. Spin–orbit coupling and zero-point motion are left out. Charged cells have Kumagai and Oba's correction, and vertical levels that of Gake et al., both in our own code, with the film's dielectric constants from perturbation theory in r²SCAN, at Γ in one to three of its cells.", "known_error": "In our tests, mostly on vacancies, H and main-group guests in oxides and nitrides, a site's thermodynamic level in HSE06 moved by 0.05 eV in VASP at the same structures (root mean square), by 0.2 in a cell four times as large, and by 0.2 with 60% more starts, which moved a mean of six sites by 0.1. Most hardly moved, and a few by 1 eV or more. Those starts moved HSE06's vertical levels by 0.4 eV, and formation energies in both HSE06 and r²SCAN by 0.2, apart from two sites in Si₃N₄. Where we compared them, HSE06's gaps of such cells lay from about 1.5 eV under measured ones (SiO₂ and AlN) to about 1 over (Nb₂O₅), so whether a level near an edge is in a real film's gap isn't settled.", "check_against_measurements": "In HSE06, eleven vertical levels in amorphous oxides were 0.9 eV from measured absorption, photoemission and detrapping energies (root mean square), which misses our bar of 0.6, though an absorption also has the attraction that these leave out. The error in a change was 1.2 eV, against 2.1 for predicting none. HSE06's thermodynamic levels in two silicate glasses failed against redox potentials in melts: under 80% of pairs were in order, and changes were worse than predicting none. A melt compensates each charge and these cells don't, and the errors follow the defect's charge, by about 1 eV for each unit.", "definitions": "A level is the Fermi level at which two relaxed charges are equal in energy, whatever barrier lies between them. A vertical level keeps the atoms of its first charge, and has no attraction between electron and hole. Each method's edges are its own highest filled and lowest empty levels of the same cell with nothing added. They can be tail states, and they and the film's own traps can lie on the miscoordinated atoms that a fast quench leaves. U is the level at which a charge gains an electron less that at which it loses one. It is given only at sites where every carrier is on or beside the defect, and the spin on the Te changes in both steps with no bond between anions made or broken, so its mean needn't be the difference of the mean levels. A carrier counts as spread if under about half of it lies in a sphere of 15 atoms' volume. So small a cell can't hold a shallow, hydrogen-like state. A state with no unpaired electron is spin-restricted. Each method has its own state of each charge, which is the lowest that it found, except that one with a spread carrier has to be 0.7 eV lower to count, and one with a carrier trapped elsewhere 0.5 eV. Charges that weren't tried can be lower, as the film itself can trap further carriers. A bond is any contact within 0.45 Å of the covalent radii's sum that no third atom bridges at over 80°. Formation energies have the Fermi level at the method's own valence edge, and exchange atoms with trigonal Te and fcc Al. They leave out what the glass itself gained, where undoing the defect shows a gain. If the Te held all the change, its formal valence would be the charge plus 3. An atom's spin or share is that in its Voronoi cell.", "charges_tried": ["+3", "+2", "+1", "0"], "site": "5 of 6", "place_angstrom": [2.77, 9.16, 10.23], "bonds_of_the_Al_that_was_there_in_r2scan": "O at 1.72, O at 1.76, O at 1.76, O at 1.78 Å", "the_host_cells_atoms_by_number_of_bonds_in_r2scan": {"Al": {"4": 17, "5": 4}, "La": {"5": 2, "6": 3, "7": 13, "8": 3}, "O": {"3": 23, "4": 38, "5": 2}}, "structure_before_relaxing_made_from_the_r2scan_host": {"lattice_angstrom": [[12.096, -0.073, 0.108], [-0.079, 11.02, -0.047], [0.104, -0.046, 11.244]], "positions_angstrom": {"Al1": [0.77, 8.32, 5.55], "Al2": [2.89, 8.77, 4.11], "Al3": [4.6, 5.72, 1.09], "Al4": [5.71, 1.34, 2.55], "Al5": [9.34, 0.6, 2.74], "Al6": [5.94, 9.63, 8.11], "Al7": [11.64, 0.06, 6.78], "Al8": [9.26, 5.46, 4.61], "Al9": [7.1, 4.08, 8.03], "Al10": [11.42, 5.72, 6.35], "Al11": [1.93, 6.3, 7.54], "Al12": [6.08, 7.78, 10.46], "Al13": [5.08, 6.49, 6.6], "Al14": [11.59, 6.5, 3.32], "Al15": [3.02, 8.82, 7.15], "Al16": [7.51, 5.33, 10.33], "Al17": [8.92, 10.6, 7.87], "Al18": [7.37, 9.77, 1.69], "Al19": [12.08, 1.27, 9.54], "Al20": [9.85, -0.16, 10.96], "La21": [2.31, 1.0, 4.18], "La22": [10.64, 4.57, 9.66], "La23": [2.7, 2.01, 0.45], "La24": [9.86, 9.1, 4.39], "La25": [9.48, 7.28, 0.85], "La26": [8.74, 2.22, 5.39], "La27": [1.43, 6.04, 11.43], "La28": [11.6, 3.18, 2.11], "La29": [7.63, 3.83, 2.19], "La30": [2.76, 5.39, 3.71], "La31": [8.23, 7.25, 7.61], "La32": [3.66, 0.78, 8.26], "La33": [4.22, 4.38, 9.4], "La34": [6.47, 6.92, 3.92], "La35": [6.75, 1.45, 10.27], "La36": [4.19, 9.48, 1.5], "La37": [0.3, 10.07, 1.31], "La38": [5.9, 10.49, 5.09], "La39": [1.32, 3.11, 7.17], "La40": [5.02, 3.24, 5.57], "La41": [11.62, 8.39, 9.1], "O42": [11.49, 2.68, 8.63], "O43": [7.3, 10.29, 7.16], "O44": [4.6, 9.65, 7.0], "O45": [2.32, 9.49, 5.63], "O46": [11.35, 8.01, 2.48], "O47": [9.45, 2.34, 2.91], "O48": [8.75, 7.04, 5.16], "O49": [3.62, 3.14, 7.52], "O50": [7.16, 2.69, 7.01], "O51": [4.24, 8.27, 10.6], "O52": [6.11, 10.66, 2.53], "O53": [11.71, 9.58, 5.78], "O54": [2.76, 3.28, 4.66], "O55": [4.47, 2.16, 10.04], "O56": [4.62, 8.75, 3.91], "O57": [11.27, 0.91, 11.1], "O58": [-0.23, -0.1, 8.42], "O59": [3.54, 6.91, 1.84], "O60": [8.41, 5.06, 8.61], "O61": [12.29, 3.92, 11.41], "O62": [4.32, 0.97, 5.65], "O63": [11.53, 6.98, 5.07], "O64": [2.51, 9.65, 8.6], "O65": [7.77, 4.57, 4.43], "O66": [1.98, 5.44, 9.04], "O67": [6.65, 3.78, 9.73], "O68": [1.1, 1.65, 2.17], "O69": [12.77, 1.2, 6.09], "O70": [11.29, 6.51, 10.73], "O71": [5.56, -0.17, 9.3], "O72": [1.31, 8.35, 10.8], "O73": [10.83, -0.25, 2.89], "O74": [5.66, 6.04, -0.34], "O75": [2.19, 9.79, 2.88], "O76": [5.73, 5.24, 2.34], "O77": [1.04, 5.3, 6.37], "O78": [2.63, 10.62, 0.06], "O79": [8.4, 11.07, 4.15], "O80": [8.85, 0.26, 9.56], "O81": [6.43, 9.0, 0.47], "O82": [10.46, 9.27, 11.1], "O83": [8.1, 8.48, 2.64], "O84": [10.34, 4.51, 5.63], "O85": [10.87, 6.28, 7.9], "O86": [10.03, 5.63, 3.01], "O87": [1.72, 1.71, 9.43], "O88": [9.61, 9.0, 7.96], "O89": [6.29, 7.61, 6.07], "O90": [1.84, 7.41, 4.37], "O91": [8.64, 4.79, 0.24], "O92": [3.54, 7.05, 7.26], "O93": [5.81, 5.16, 7.52], "O94": [4.0, 1.18, 2.36], "O95": [3.38, 4.54, 0.5], "O96": [6.25, 8.08, 8.74], "O97": [9.91, 0.51, 6.69], "O98": [7.94, 7.06, 10.34], "O99": [1.18, 7.84, 7.22], "O100": [4.66, 5.67, 5.09], "O101": [8.62, 0.02, 1.17], "O102": [6.44, 2.14, 1.2], "O103": [12.73, 5.33, 2.68], "O104": [6.43, 2.05, 4.0], "Te105": [2.77, 9.16, 10.23]}}, "gap_in_hse06_ev": 5.19, "gap_in_r2scan_ev": 4.09, "levels": [{"charges": "+3/+2", "above_valence_edge_in_hse06_ev": 3.31, "below_conduction_edge_in_hse06_ev": 1.88, "above_valence_edge_in_r2scan_ev": 2.33}, {"charges": "+2/+1", "above_valence_edge_in_hse06_ev": 1.01, "below_conduction_edge_in_hse06_ev": 4.18, "above_valence_edge_in_r2scan_ev": 0.54}, {"charges": "+1/0", "above_valence_edge_in_hse06_ev": 3.98, "below_conduction_edge_in_hse06_ev": 1.22, "above_valence_edge_in_r2scan_ev": 3.03}, {"charges": "+3/+1", "above_valence_edge_in_hse06_ev": 2.16, "below_conduction_edge_in_hse06_ev": 3.03, "above_valence_edge_in_r2scan_ev": 1.44}], "vertical_levels": [{"from_charge": "+2", "to_charge": "+3", "above_valence_edge_in_hse06_ev": 0.64, "below_conduction_edge_in_hse06_ev": 4.55}, {"from_charge": "+2", "to_charge": "+1", "above_valence_edge_in_hse06_ev": 3.38, "below_conduction_edge_in_hse06_ev": 1.82}, {"from_charge": "+1", "to_charge": "+2", "above_valence_edge_in_hse06_ev": -0.3, "below_conduction_edge_in_hse06_ev": 5.49, "notes_on_hse06": ["Here it lies within the valence band."]}, {"from_charge": "0", "to_charge": "+1", "above_valence_edge_in_hse06_ev": 0.5, "below_conduction_edge_in_hse06_ev": 4.69}], "u_by_charge_in_hse06_ev": {"+2": -2.3, "+1": 2.96}, "states_in_hse06": [{"charge": "+3", "unpaired_electrons": 0, "lowest_of_the_charges_tried_at_fermi_levels": "below 2.16 eV", "formation_energy_in_r2scan_ev": 1.6, "correction_included_in_hse06_ev": 1.29, "bonds_of_the_added_Te": "O at 1.87, O at 1.89, O at 1.91, O at 1.95, O at 1.96, O at 1.99 Å", "unpaired_electrons_tried_in_either_method": [0], "starts": {"HSE06": 1, "r²SCAN": 10}, "largest_force_ev_per_angstrom": 0.029, "relaxed_positions_of_atoms_that_moved_over_0.15_angstrom": {"Al2": [2.76, 8.83, 3.95], "Al3": [4.87, 5.57, 0.93], "Al4": [5.62, 1.28, 2.45], "Al6": [5.86, 9.19, 7.81], "Al8": [9.39, 5.49, 4.46], "Al9": [6.99, 3.75, 7.96], "Al12": [6.71, 7.8, 10.54], "Al14": [11.99, 6.69, 3.44], "Al15": [2.93, 9.01, 7.06], "Al16": [7.95, 5.1, 10.46], "Al17": [8.73, 10.56, 7.86], "Al19": [12.13, 1.03, 9.75], "La22": [11.03, 4.42, 9.75], "La23": [2.78, 2.26, 0.76], "La25": [9.87, 7.18, 0.98], "La26": [8.73, 2.23, 5.21], "La27": [1.72, 6.0, 11.39], "La28": [11.59, 3.41, 2.2], "La29": [7.51, 3.67, 1.92], "La30": [2.92, 5.55, 3.67], "La31": [8.28, 6.89, 7.6], "La32": [4.85, 1.07, 7.52], "La33": [4.36, 4.16, 9.3], "La34": [6.56, 6.72, 3.95], "La35": [6.58, 0.63, 10.45], "La36": [4.19, 8.9, 1.26], "La37": [0.25, 10.31, 1.35], "La38": [5.93, 10.15, 4.82], "La39": [1.55, 3.12, 6.93], "La40": [5.05, 3.26, 4.89], "La41": [11.37, 8.42, 8.96], "O42": [12.21, 2.57, 8.92], "O43": [6.98, 10.52, 7.36], "O44": [4.55, 9.66, 6.75], "O45": [2.22, 9.5, 5.49], "O46": [11.5, 8.12, 2.53], "O49": [3.85, 3.12, 7.22], "O50": [6.98, 2.9, 6.45], "O51": [5.39, 7.06, 11.37], "O52": [5.9, 10.55, 2.44], "O53": [11.6, 9.6, 5.89], "O54": [2.59, 3.37, 4.67], "O55": [3.57, 1.51, 9.55], "O56": [4.46, 8.45, 3.76], "O57": [11.05, 0.99, 11.15], "O59": [3.34, 6.65, 1.67], "O60": [8.34, 4.53, 8.82], "O61": [12.6, 3.93, 11.5], "O62": [4.56, 0.86, 5.21], "O63": [11.5, 7.04, 5.21], "O64": [2.45, 10.33, 8.19], "O65": [7.9, 4.69, 4.02], "O66": [2.26, 5.44, 9.04], "O67": [6.19, 2.58, 8.99], "O69": [12.63, 1.26, 6.03], "O70": [11.63, 6.6, 10.67], "O71": [4.97, -0.82, 9.3], "O72": [2.55, 9.01, 10.69], "O74": [6.31, 4.74, -0.06], "O75": [2.28, 9.91, 2.69], "O76": [5.47, 5.11, 2.55], "O77": [0.99, 5.38, 6.56], "O78": [3.86, 11.13, 0.31], "O79": [8.33, 10.94, 4.04], "O80": [8.74, 0.08, 9.61], "O81": [6.66, 9.36, 0.18], "O83": [7.96, 8.38, 2.59], "O85": [10.71, 6.23, 7.94], "O86": [10.39, 5.77, 3.03], "O87": [1.47, 0.44, 10.58], "O88": [9.34, 8.91, 7.84], "O89": [6.27, 7.78, 6.31], "O90": [1.58, 7.51, 4.16], "O91": [9.19, 4.64, 0.26], "O92": [3.57, 7.2, 7.25], "O93": [5.95, 5.26, 7.77], "O94": [4.0, 1.88, 2.68], "O95": [3.57, 4.46, 0.27], "O96": [6.49, 7.99, 8.85], "O97": [9.75, 0.53, 6.73], "O98": [8.2, 6.85, 10.48], "O99": [1.23, 7.98, 7.31], "O100": [4.81, 5.67, 5.23], "O102": [6.24, 1.95, 0.97], "O103": [12.93, 5.38, 2.69], "O104": [6.66, 2.1, 3.63], "Te105": [3.07, 10.66, 9.92]}}, {"charge": "+2", "unpaired_electrons": 1, "carriers": "on or beside the defect", "formation_energy_in_r2scan_ev": 3.94, "correction_included_in_hse06_ev": 0.73, "bonds_of_the_added_Te": "O at 1.95, O at 1.96, O at 1.97, O at 2.08, O at 2.18, O at 2.23 Å", "atoms_with_most_spin": [{"atom": "O72", "spin": 0.32, "from_the_added_atom_angstrom": 2.2, "bonds": "Te at 2.23, La at 2.53, La at 2.67, La at 2.91 Å"}, {"atom": "Te105", "spin": 0.22}, {"atom": "O64", "spin": 0.19, "from_the_added_atom_angstrom": 2.1, "bonds": "Al at 1.74, Te at 2.08, La at 2.62 Å"}], "other_minima": [{"uncorrected_energy_over_this_in_hse06_ev": 0.14, "unpaired_electrons": 1}], "unpaired_electrons_tried_in_either_method": [1], "starts": {"HSE06": 2, "r²SCAN": 15}, "largest_force_ev_per_angstrom": 0.04, "relaxed_positions_of_atoms_that_moved_over_0.15_angstrom": {"Al2": [2.75, 8.88, 3.91], "Al3": [4.88, 5.59, 0.89], "Al6": [5.74, 9.28, 7.97], "Al7": [11.48, 0.14, 6.83], "Al8": [9.42, 5.48, 4.47], "Al9": [7.09, 3.71, 8.0], "Al11": [2.04, 6.38, 7.67], "Al12": [6.67, 7.79, 10.49], "Al13": [5.22, 6.36, 6.68], "Al14": [11.98, 6.68, 3.44], "Al15": [2.73, 9.51, 6.97], "Al16": [7.99, 5.11, 10.47], "Al17": [8.64, 10.54, 7.85], "Al19": [12.06, 1.11, 9.75], "La21": [2.17, 1.06, 4.13], "La22": [11.1, 4.51, 9.74], "La23": [2.86, 2.35, 0.75], "La25": [9.82, 7.2, 1.0], "La26": [8.71, 2.18, 5.2], "La27": [1.68, 6.13, 11.44], "La28": [11.58, 3.42, 2.18], "La29": [7.5, 3.69, 1.93], "La30": [2.93, 5.57, 3.71], "La31": [8.27, 6.89, 7.55], "La32": [4.84, 1.2, 7.6], "La33": [4.34, 4.51, 9.16], "La34": [6.6, 6.71, 3.92], "La35": [6.5, 0.73, 10.51], "La36": [4.12, 8.9, 1.22], "La37": [0.3, 10.29, 1.28], "La38": [5.89, 10.07, 4.9], "La39": [1.51, 3.11, 6.92], "La40": [5.03, 3.22, 4.93], "La41": [11.34, 8.45, 8.99], "O42": [12.15, 2.61, 8.87], "O43": [6.92, 10.46, 7.27], "O44": [4.43, 9.34, 6.82], "O45": [2.12, 9.71, 5.35], "O46": [11.51, 8.12, 2.53], "O49": [3.82, 3.2, 7.28], "O50": [6.99, 2.78, 6.52], "O51": [5.27, 7.04, 11.2], "O52": [5.89, 10.55, 2.48], "O53": [11.59, 9.56, 6.0], "O54": [2.59, 3.37, 4.71], "O55": [3.66, 1.59, 9.72], "O56": [4.44, 8.48, 3.75], "O57": [10.93, 1.06, 11.11], "O58": [-0.38, -0.1, 8.46], "O59": [3.37, 6.65, 1.71], "O60": [8.45, 4.48, 8.87], "O61": [12.57, 4.0, 11.52], "O62": [4.55, 0.78, 5.31], "O63": [11.55, 7.06, 5.21], "O64": [2.48, 10.96, 7.91], "O65": [7.93, 4.67, 4.04], "O66": [1.88, 5.5, 9.16], "O67": [6.16, 2.67, 9.06], "O69": [12.52, 1.29, 6.0], "O70": [11.56, 6.69, 10.7], "O71": [5.05, -0.7, 9.27], "O72": [2.17, 8.96, 10.99], "O74": [6.36, 4.78, -0.05], "O75": [2.27, 9.95, 2.64], "O76": [5.51, 5.11, 2.5], "O77": [1.01, 5.43, 6.55], "O78": [3.8, 11.12, 0.36], "O79": [8.35, 10.94, 4.03], "O80": [8.64, 0.09, 9.58], "O81": [6.59, 9.33, 0.19], "O83": [7.97, 8.38, 2.55], "O86": [10.4, 5.75, 3.04], "O87": [1.4, 0.62, 10.61], "O88": [9.31, 8.91, 7.89], "O90": [1.63, 7.55, 4.2], "O91": [9.21, 4.71, 0.32], "O92": [3.76, 6.43, 7.58], "O93": [6.21, 5.23, 7.66], "O94": [4.01, 1.9, 2.77], "O95": [3.58, 4.54, 0.18], "O96": [6.46, 7.97, 8.78], "O97": [9.7, 0.48, 6.74], "O98": [8.18, 6.88, 10.45], "O99": [1.53, 8.1, 7.26], "O100": [4.86, 5.59, 5.15], "O102": [6.17, 2.0, 1.05], "O103": [12.95, 5.39, 2.72], "O104": [6.66, 2.1, 3.69], "Te105": [2.96, 10.76, 9.93]}}, {"charge": "+1", "unpaired_electrons": 0, "carriers": "on or beside the defect", "lowest_of_the_charges_tried_at_fermi_levels": "above 2.16 eV and below 3.98 eV", "formation_energy_in_r2scan_ev": 4.48, "correction_included_in_hse06_ev": 0.28, "bonds_of_the_added_Te": "O at 1.87, O at 1.88, O at 1.96, O at 2.09 Å", "other_minima": [{"uncorrected_energy_over_this_in_hse06_ev": 0.45, "unpaired_electrons": 0}, {"uncorrected_energy_over_this_in_hse06_ev": 1.02, "unpaired_electrons": 0}], "unpaired_electrons_tried_in_either_method": [0, 2], "starts": {"HSE06": 3, "r²SCAN": 43}, "largest_force_ev_per_angstrom": 0.025, "relaxed_positions_of_atoms_that_moved_over_0.15_angstrom": {"Al3": [4.67, 5.86, 0.9], "Al8": [9.45, 5.54, 4.51], "Al11": [1.96, 6.27, 7.82], "Al12": [6.69, 7.74, 10.51], "Al14": [12.02, 6.67, 3.43], "La25": [9.77, 7.21, 1.01], "La27": [1.49, 5.92, 11.31], "La28": [11.63, 3.36, 2.25], "La30": [3.04, 5.43, 3.51], "La34": [6.63, 6.88, 3.9], "La36": [4.18, 9.65, 1.62], "La37": [0.28, 10.24, 1.35], "La38": [5.84, 10.34, 5.16], "O44": [4.55, 9.56, 7.12], "O46": [11.47, 8.12, 2.58], "O51": [2.69, 7.08, 9.44], "O54": [2.97, 3.38, 4.38], "O56": [4.49, 8.66, 3.85], "O59": [3.57, 7.17, 1.32], "O65": [7.91, 4.75, 4.19], "O66": [1.87, 4.86, 8.94], "O71": [5.45, -0.24, 9.41], "O72": [1.2, 8.5, 10.95], "O74": [5.83, 6.14, -0.43], "O76": [5.63, 5.39, 2.28], "O77": [1.01, 5.32, 6.52], "O86": [10.4, 5.69, 3.03], "O90": [1.64, 7.44, 4.16], "O92": [3.5, 6.93, 7.04], "O96": [6.38, 8.12, 8.87], "O98": [8.26, 6.99, 10.42], "O100": [4.83, 5.6, 5.0], "O103": [12.99, 5.39, 2.62], "O104": [6.46, 2.18, 3.91], "Te105": [2.9, 8.84, 10.25]}}, {"charge": "0", "unpaired_electrons": 1, "carriers": "on or beside the defect", "lowest_of_the_charges_tried_at_fermi_levels": "above 3.98 eV", "formation_energy_in_r2scan_ev": 7.51, "bonds_of_the_added_Te": "O at 1.88, O at 2.00, O at 2.11 Å", "atoms_with_most_spin": [{"atom": "Te105", "spin": 0.52}, {"atom": "O64", "spin": 0.11, "from_the_added_atom_angstrom": 2.0, "bonds": "Al at 1.81, Te at 2.00, La at 2.51, La at 2.89 Å"}], "other_minima": [{"uncorrected_energy_over_this_in_hse06_ev": 0.08, "unpaired_electrons": 1}], "unpaired_electrons_tried_in_either_method": [1], "starts": {"HSE06": 2, "r²SCAN": 27}, "largest_force_ev_per_angstrom": 0.012, "relaxed_positions_of_atoms_that_moved_over_0.15_angstrom": {"Al1": [0.85, 8.45, 5.41], "Al2": [3.03, 8.13, 3.28], "Al3": [4.49, 6.02, 1.05], "Al4": [5.74, 1.41, 2.73], "Al6": [5.86, 9.67, 8.32], "Al8": [9.27, 5.63, 4.58], "Al11": [1.93, 6.27, 7.34], "Al12": [6.36, 7.64, 10.67], "Al13": [5.02, 6.37, 6.51], "Al15": [2.99, 8.89, 6.95], "Al19": [11.99, 1.39, 9.6], "La21": [2.32, 0.75, 4.29], "La23": [2.64, 2.29, 0.66], "La24": [9.75, 9.21, 4.67], "La25": [9.64, 7.39, 0.87], "La27": [1.25, 6.02, 11.75], "La28": [11.52, 3.0, 2.05], "La30": [2.52, 5.14, 4.05], "La31": [8.09, 7.32, 7.66], "La32": [3.38, 0.61, 8.93], "La36": [4.25, 10.06, 1.17], "La37": [0.44, 10.13, 1.23], "La38": [5.82, 10.12, 5.1], "La40": [4.99, 3.01, 5.69], "O43": [7.24, 10.21, 7.35], "O44": [4.52, 9.78, 7.19], "O45": [2.27, 9.61, 5.55], "O46": [11.85, 7.69, 2.04], "O48": [8.72, 7.13, 5.31], "O49": [3.7, 2.69, 7.68], "O51": [4.5, 7.68, 11.47], "O54": [2.72, 3.05, 4.93], "O55": [4.46, 2.17, 10.36], "O56": [4.71, 8.54, 3.67], "O57": [11.19, 1.03, 11.17], "O59": [3.21, 6.65, 2.25], "O62": [4.54, 0.77, 5.08], "O63": [11.51, 7.11, 4.97], "O64": [2.28, 9.37, 8.55], "O65": [7.82, 4.73, 4.31], "O66": [2.1, 5.24, 8.7], "O67": [6.73, 3.64, 9.64], "O68": [1.05, 1.52, 2.26], "O70": [11.36, 6.61, 10.61], "O71": [5.48, -0.27, 9.66], "O72": [1.67, 8.26, 10.89], "O73": [10.82, -0.48, 2.92], "O74": [5.8, 5.88, -0.46], "O75": [2.37, 9.59, 2.54], "O76": [5.81, 5.52, 2.14], "O77": [1.05, 5.25, 6.16], "O78": [2.54, 11.03, 0.0], "O81": [6.56, 9.08, 0.47], "O82": [10.62, 9.33, 11.06], "O84": [10.36, 4.62, 5.51], "O86": [9.96, 5.94, 2.97], "O87": [1.6, 1.93, 9.59], "O91": [8.71, 4.67, 0.16], "O92": [3.49, 7.1, 7.01], "O95": [3.31, 4.8, 0.4], "O96": [6.09, 8.09, 8.97], "O99": [1.07, 7.76, 7.05], "O100": [4.65, 5.44, 5.06], "O103": [12.6, 5.06, 2.86], "O104": [6.56, 2.34, 3.96], "Te105": [3.23, 8.18, 9.85]}}]}